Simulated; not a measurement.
{"formula": "FeNiAu2", "space_group": "P4mm", "property": "optical response and colour of a metal", "method": {"name": "r²SCAN", "program": "dft", "known_error": "In our tests on 21 metals, its reflectance near 633 nm missed the measured one by 4 percentage points in the median, but by 19 to 28 in copper, TiN and AuAl₂, and in an earlier test by 38 in VN."}, "notes": ["The spectrum is that of independent particles, without local fields or spin–orbit coupling. The free electrons' damping isn't calculated, but taken as 0.1 eV. The transitions between bands are smeared by 0.1 eV, and their lifetimes, which would smooth peaks and dips, are left out.", "A reflectance is a flat surface's at normal incidence, and the colour is that of its mirror reflection in daylight. They and ε are means over polarisations. The film is free-standing and has that mean ε, and the sunlight is AM1.5G. The sphere is far smaller than the wavelength, and a value for a range is a mean over photon energy.", "r²SCAN puts the filled d bands of Au too high, so any transitions from them begin too low, in a true metal by some tenths of an eV. These are the figures of the magnetic order that is given, and can change much with that order. The plasma energy and colour can be far off if the moments are false.", "The lowest plasmon is taken as the first energy at which ε₁ rises through zero with an ε₂ under 2, or under 5 if that zero is sharp.", "The remaining notes are on the crystal's structure and ground state.", "r²SCAN puts the magnetic metals Cr, Fe and Co too low in energy beside many of their compounds, so one that has been made can seem unstable, most of all where that element is among its competing phases.", "r²SCAN can give a metal moments that are too large, or that the real one lacks, and can choose the wrong order."], "values": {"unscreened_plasma_energy_of_free_electrons_eV": 6.5, "least_unscreened_plasma_energy_over_polarisations_eV": 6.15, "polarisation_of_plasmon_and_onset": "none, as they are those of the mean ε", "lowest_plasmon_eV": null, "interband_onset_eV": null, "reflectance_percent": {"450 nm": 57, "550 nm": 62, "633 nm": 62, "650 nm": 63}, "permittivity_at_633_nm": {"ε1": -8.1, "ε2": 17}, "interband_ε2": {"0.5 eV": 48, "0.75 eV": 53, "1 eV": 34, "1.25 eV": 24, "1.5 eV": 20, "2 eV": 16, "3 eV": 9.8, "5 eV": 6.2}, "plasmonic_quality_−ε1/ε2_at_633_nm": 0.48, "colour_CIELAB": {"L*": 83, "a*": -3, "b*": 4, "C*": 5}, "sunlight_absorbed_by_an_opaque_piece_percent": 31, "daylight_through_a_10_nm_film_percent": 25, "width_of_hyperbolic_range_eV": 0.0, "absorption_of_a_small_sphere_in_water_um2_per_um3": {"400 to 700 nm": 19, "700 to 1350 nm": 4.3}, "mean_interband_ε2_from_800_to_2500_nm": 36}, "structure": {"cell": {"a": 2.913, "c": 6.87}, "sites": [["Fe", "1a", 0, 0, 0], ["Ni", "1b", 0.5, 0.5, 0.1832], ["Au", "1a", 0, 0, 0.4321], ["Au", "1b", 0.5, 0.5, 0.7399]], "relaxed_in": "r²SCAN", "starting_structure": "a calculated one from the Alexandria database"}, "ground_state": {"method": "r²SCAN", "program": "dft", "energy_above_hull_meV_per_atom": 78, "magnetic_order": "ferromagnetic"}, "notes_on_the_results": {"notes": ["The free electrons' plasma energy is 6.50 eV (6.7 across c and 6.2 along c). The mean ε₁ first rises through zero at 9.26 eV, but with an ε₂ of 2.9 that is too damped to count as a plasmon. With such a loss a zero counts only if its width is under a fifth of its energy, and this one's width is more than that energy. The mean ε has no plasmon up to 24 eV.", "The mean ε₂ of the transitions between bands is already over 1 at 0.3 eV, the lowest energy that is looked at, so no onset is given.", "At 633 nm, by axis, ε is −10 + 17i across c and −3.5 + 16i along c. Depending on the polarisation, it reflects 65% across c and 55% along c, a contrast of 11 points by the unrounded values.", "The absorption of a small sphere of it in water has no strong, clear peak between 0.5 and 5 eV, but rises to 72 μm² per μm³ by 5 eV. The sphere's plasmon needs ε₁ near −3.5 and a small ε₂.", "From 7.93 eV to 8 eV, the highest that is looked at, ε₁ is negative for one polarisation and positive for another. But to count as hyperbolic it has to be larger in size than ε₂ in both, and no such range is 0.05 eV wide. Within that stretch it comes nearest at 7.99 eV, where ε is −0.31 + 3.6i across c and 0.04 + 3.5i along c."]}, "run_times": {"this_property": ["r²SCAN single point with independent-particle optics (4 atoms, 3,888 k-points, 69 bands, k·p interpolation between the k-points, spin-polarised): 4.2 min on 4 vCPUs (AMD EPYC)."]}}